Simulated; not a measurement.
{"formula": "ZnGa8", "space_group": "I4/mmm", "property": "orbital make-up of the electronic states", "method": {"name": "r²SCAN, with Löwdin's projections of the states", "program": "our DFT code", "known_error": "In our tests on 61 crystals, our DFT code and VASP agreed within 0.05 eV on a centre and 1 point on a share nine times in ten, but another choice of orbitals often changes a share by 10 to 60% of itself, and typically moves a centre by 0.1 eV, or by 0.3 for an early metal's d and 0.7 for a metal's p."}, "notes": ["Our DFT code projects the states on free atoms' orbitals, made orthogonal by Löwdin's method, and our own script averages over energy, so counts and shares are approximate.", "A shell's centre is the mean energy of the middle 80% of its filled states, over all its element's atoms, and its marks are the means around their 10% and 90% points. Its count includes its share of the bonds, so a formally empty shell has one too.", "In our tests against measurement (in arXiv:1505.05245 and arXiv:2007.11150), r²SCAN put the d states of Zn and Cd 1.6 to 3.2 eV too high.", "Energies are from the Fermi level, and states are counted down to −17 eV. A shell may have gaps between its marks, so its centre is a mean and needn't be a level. Weight in a distant band can pull a mark far out, and the centre too.", "Densities of states are of both spins, and are converged to about 5%, except beside narrow peaks and in dips. Those at the Fermi level are averaged over about 0.1 eV, so beside a steep edge they take in its tail.", "The rest of the states lies in shells that aren't named, such as most elements' outer s, or in no orbital, as between the atoms. Most metals' empty p shells aren't projected on, so their neighbours' counts and shares take in part of that weight."], "caution": "The crystal's structure or ground state is in some doubt; see the notes after the results.", "structure": {"cell": {"a": 10.981, "c": 2.665}, "sites": [["Zn", "2a", 0, 0, 0], ["Ga", "8h", 0.3365, 0.3365, 0], ["Ga", "8i", 0.3314, 0, 0]], "relaxed_in": "r²SCAN", "starting_structure": "a calculated one from the Alexandria database"}, "values": {"filled_shells": {"Zn 3d": {"electrons_per_atom": 10.0, "centre_eV": -7.7, "lower_mark_eV": -8.1, "upper_mark_eV": -7.3}, "Ga 4s": {"electrons_per_atom": 1.2, "centre_eV": -5.41, "lower_mark_eV": -10.1, "upper_mark_eV": -1.0}, "Ga 4p": {"electrons_per_atom": 1.9, "centre_eV": -4.36, "lower_mark_eV": -9.3, "upper_mark_eV": -0.7}}, "states_at_the_fermi_level_per_eV_per_atom": 0.37, "mean_states_per_eV_per_atom_in_ranges_from_the_fermi_level": {"−1.5 to 0 eV": 0.37, "−0.3 to 0 eV": 0.37, "0 to 0.3 eV": 0.37, "0 to 1.5 eV": 0.38}, "shares_at_the_fermi_level_percent": {"Ga 4p": 66, "Ga 4s": 26, "the rest": 7}, "states_at_the_fermi_level_per_eV_per_atom_of_its_element": {"Zn 3d": 0.01, "Ga 4s": 0.11, "Ga 4p": 0.27}}, "ground_state": {"method": "r²SCAN", "program": "our DFT code", "energy_above_hull_meV_per_atom": 149, "magnetic_order": "none"}, "notes_on_the_results": {"notes": ["Within 1.5 eV of the Fermi level the density of states, per eV and atom and averaged over about 0.1 eV, is highest (0.41) at +0.40 eV. Within 1.5 eV of the Fermi level it is lowest (0.32) at the lower end of that range.", "The remaining notes are on the crystal's structure and ground state.", "The crystal's relaxation moved far from the starting structure.", "Another structure of this formula, one from Alexandria in space group I4/mmm too but with its atoms arranged differently, lies 10 meV per atom below the crystal."]}, "run_times": {"this_property": ["Our DFT code, r²SCAN single point with density of states (9 atoms, 14×14×14 k-mesh, 25×25×25 k-mesh for the density of states): 41 s on 16 vCPUs (AMD EPYC)."]}}